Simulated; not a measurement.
{"formula": "Ba2HfTiO6", "space_group": "P4mm", "property": "point defect", "of": {"defect": "Nb on Hf's site"}, "method": {"name": "HSE06 supercell at one k-point, with the atoms held where r²SCAN left them after a search in PBEsol, and corrected for its size", "program": "VASP 6.6.1, with our DFT code for the band gap and the permittivities, and pydefect 0.10.1 for the correction"}, "notes": ["Charges from +1 to −1 were calculated, in a supercell of 80 atoms whose images lie 11.5 Å apart. There, at one mean-value k-point, away from Γ, VASP relaxed eleven defect structures with PBEsol, and then, with r²SCAN, the best at each charge that the defect held. A relaxation stops, often at its first step in the second functional, once it is predicted to gain under 4 meV more in the first or 8 meV in the second, and that gain is counted. One that runs out of steps may have up to 50 meV left. The size correction (after Kumagai and Oba) uses a static permittivity of 24 to 56 by axis.", "Where Nb has a partly filled d or f shell, its levels are less sure, since its structures and spins come from semilocal functionals, and a hybrid too can misplace such a shell.", "Each charge's spin was chosen at a k-point that splits degenerate levels, and in PBEsol unless another came close there, so a higher one may be the true one. Only the nearest neighbours are listed, so longer bonds may be left out.", "In such a compound of Ti, HSE06's gap may be too wide as well as too narrow, and the levels' depths err with it.", "The remaining notes are on the crystal's structure and ground state.", "The gap in r²SCAN is typically 20 to 30% too narrow, by our tests."], "values": {"host_band_gap_eV": 4.05, "stable_charges": [1, 0, -1], "transition_levels": [{"charges": "+1/0", "above_valence_band_eV": 3.59, "below_conduction_band_eV": 0.47}, {"charges": "0/-1", "above_valence_band_eV": 3.89, "below_conduction_band_eV": 0.16}]}, "structure": {"cell": {"a": 5.75, "c": 4.173}, "sites": [["Ba", "2c", 0.5, 0, 0], ["Hf", "1a", 0, 0, 0.4912], ["Ti", "1b", 0.5, 0.5, 0.529], ["O", "1a", 0, 0, 0.9874], ["O", "1b", 0.5, 0.5, 0.9613], ["O", "4d", 0.257, 0.257, 0.4826]], "relaxed_in": "r²SCAN", "starting_structure": "a calculated one, made by putting other elements into a structure from the Materials Project or the Crystallography Open Database and relaxing it with the learned potential PET-OMat"}, "ground_state": {"method": "r²SCAN", "program": "our DFT code", "energy_above_hull_meV_per_atom": 2, "magnetic_order": "none"}, "notes_on_the_results": {"notes": ["VASP then ran HSE06 on four of the defect's structures and on the perfect cell, with the atoms held. Those are the states that were stable in r²SCAN or might become so, with any other spin that lay lowest in PBEsol but that neither of the two could hold, and the hybrid hasn't tested any other charge. The valence-band top is the perfect cell's highest level, moved by r²SCAN's step from its k-point to the true top, and the gap of 4.1 eV is HSE06's by our DFT code. These values leave out spin–orbit coupling, which hardly changes the ground state's gap.", "As the Fermi level rises through the gap, the defect's charge goes from +1 to 0, then −1. (+1/0) lies 3.59 eV above the valence-band top and 0.47 eV below the conduction-band bottom. (0/−1) lies 3.89 eV above the valence-band top and 0.16 eV below the conduction-band bottom.", "Counting from the valence-band top, the study from r²SCAN's energies, in the same gap, has (+1/0) at 3.51 eV; (0/−1) at 3.66 eV.", "At a charge of +1, it has 6 O at 2.01 to 2.07 Å, where Hf had 6 O at 2.07 to 2.10 Å. At a charge of 0, with one unpaired electron and 58% of the atoms' spin on one Nb, it has 6 O at 2.02 to 2.08 Å, where Hf had 6 O at 2.07 to 2.10 Å. At a charge of −1, with two unpaired electrons and 42% of the atoms' spin on one Nb, it has 6 O at 2.05 to 2.09 Å, where Hf had 6 O at 2.07 to 2.10 Å."], "on_the_method": {"known_error": "Twenty donors' levels were 0.13 eV from measured ones on average, but the eight deeper than 0.1 eV were 0.3 off and the worst 1.2."}}, "run_times": {"this_property": ["Our DFT code, r²SCAN single point (10 atoms, 72 k-points): 6 s on 4 vCPUs (AMD EPYC 9R45).", "Our DFT code, HSE06 single point with band energies (10 atoms, 64 k-points, bands at 1 k-point): 40 s on 16 vCPUs (AMD EPYC).", "Our DFT code, r²SCAN single point with band energies (10 atoms, 175 k-points, bands at 4 k-points): 6 s on 4 vCPUs (AMD EPYC 9R45).", "Our DFT code, r²SCAN DFPT Γ-point phonons, permittivity and Born charges with their ground state (10 atoms, 175 k-points, further k-points of its own for the field's response): 68 s on 4 vCPUs (AMD EPYC 9R45).", "pydefect, finite-size charge corrections, 19 runs: 2 to 3 s each on 4 vCPUs (AMD EPYC), summing to 46 s.", "Its runs, timed or not, include those on the perfect crystal, and the semilocal search for the defect's structures."]}}